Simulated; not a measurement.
{"formula": "Ca2As", "space_group": "Fm-3m", "property": "Bader charges", "method": {"name": "r²SCAN+rVV10, with Bader's analysis of the density", "program": "our DFT code", "known_error": "In our tests on over 100 crystals, our DFT code's and VASP's mean charges of an element differed by 0.01 e in the median, and by about 0.3 e at most, in perchlorates, where our DFT code's match a calculation with all the electrons."}, "notes": ["A Bader charge is not an oxidation state: in a salt it's usually smaller, and in an alloy it also counts how the atoms share the space.", "Our own script averages the atoms' charges, and gives any maximum of the density on a bond between two like atoms of a non-metal or metalloid to those atoms.", "Electrons between the atoms, as in an electride, count as an atom's unless the density has a maximum there."], "structure": {"cell": {"a": 6.948}, "sites": [["Ca", "8c", 0.25, 0.25, 0.25], ["As", "4a", 0, 0, 0]], "relaxed_in": "r²SCAN+rVV10", "starting_structure": "a calculated one from the Alexandria database"}, "values": {"mean_charges_e": {"Ca": 1.29, "As": -2.58}, "mean_basin_volumes_Å3": {"Ca": 16.5, "As": 50.8}}, "ground_state": {"method": "r²SCAN+rVV10", "program": "our DFT code", "energy_above_hull_meV_per_atom": 75, "magnetic_order": "none"}, "notes_on_the_results": {"notes": ["The remaining notes are on the crystal's structure and ground state.", "Another structure of this formula, one from the Materials Project in space group I4/mmm, lies 28 meV per atom below the crystal."]}, "run_times": {"this_property": ["Our DFT code, r²SCAN+rVV10 single point with Bader charges (3 atoms, 14×14×14 k-mesh): 16 s on 4 vCPUs (Intel Xeon)."]}}